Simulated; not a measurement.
{"formula": "Ti3Co2Ni", "space_group": "P4/mmm", "property": "altermagnetism and spin splitting", "method": {"name": "r²SCAN", "program": "dft", "known_error": "Its classing of a given order agreed with a second analysis for all 137 antiferromagnets in our tests, so it is as sure as the calculated order and structure."}, "notes": ["The remaining notes are on the crystal's structure and ground state.", "r²SCAN puts the magnetic metals Cr, Fe and Co too low in energy beside many of their compounds, so one that has been made can seem unstable, most of all where that element is among its competing phases.", "r²SCAN can give a metal moments that are too large, or that the real one lacks, and can choose the wrong order."], "values": {"is_altermagnet": false, "largest_spin_moment_within_a_sphere_μB": 1.43}, "structure": {"cell": {"a": 2.994, "c": 8.933}, "sites": [["Ti", "1a", 0, 0, 0], ["Ti", "2g", 0, 0, 0.3326], ["Co", "2h", 0.5, 0.5, 0.1686], ["Ni", "1d", 0.5, 0.5, 0.5]], "relaxed_in": "r²SCAN", "starting_structure": "a calculated one from the Alexandria database"}, "ground_state": {"method": "r²SCAN", "program": "dft", "energy_above_hull_meV_per_atom": 31, "magnetic_order": "antiferromagnetic"}, "notes_on_the_results": {"notes": ["In the calculated order, spins are parallel out to 5.20 Å, and opposed in all of the Co–Co pairs at 5.92 Å and in none at 5.99 Å. The real crystal's pattern can be another.", "It isn't an altermagnet, since a translation takes one spin's atoms to the other's, which makes the two spins' bands the same at every k-point. None of the orders that were searched is one."]}}